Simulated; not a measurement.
{"material": "β-In₀.₂₅Ga₁.₇₅O₃/β-Al₀.₅In₀.₂₅Ga₁.₂₅O₃ on β-Al₀.₅In₀.₂₅Ga₁.₂₅O₃(010)", "family": "junctions of β-Ga₂O₃'s alloys", "design": {"substrate": "beta-Al0.5In0.25Ga1.25O3", "face": "010", "first": "beta-In0.25Ga1.75O3", "second": "beta-Al0.5In0.25Ga1.25O3"}, "junction": "β-In₀.₂₅Ga₁.₇₅O₃/β-Al₀.₅In₀.₂₅Ga₁.₂₅O₃ on β-Al₀.₅In₀.₂₅Ga₁.₂₅O₃(010)", "structure": "β-gallia", "substrate": "β-Al₀.₅In₀.₂₅Ga₁.₂₅O₃", "face": "(010)", "method": {"program": "dft", "version": "0.2.0 for most permittivities and relaxations of superlattices", "settings": "PAW at 520 eV. Each layer is relaxed in r²SCAN as a strained bulk crystal. Its band edges are those of a dielectric-dependent hybrid, which is PBE0 with its share of exact exchange set once to the inverse of the layer's electronic permittivity in r²SCAN. r²SCAN adds the shifts from a finer k-mesh and from spin–orbit coupling. The potentials at the atoms of an r²SCAN superlattice line up the two layers, whose middles are held while the interfaces relax, and the barriers are the mean of its two interfaces'."}, "check_against_measurements": {"summary": "The barrier for electrons was compared with 10 measured junctions of β-(Al,Ga)₂O₃ on β-Ga₂O₃ (Bhuiyan et al., 2020, 2021 and 2023; Wakabayashi et al., 2018), each a valence offset from photoemission plus measured gaps, with up to 52% Al, which was rounded to eighths. Its mean error was 0.07 eV in a value and 0.12 eV in a change between two junctions, but nine of the ten come from one laboratory and are uncertain by 0.15 to 0.2 eV, and four are on (100), which isn't offered here since its calculated value depends by up to 0.2 eV on where the alloy's cell is cut. The barrier for holes, on which the type of alignment rests, failed its check, and the face's effect, alloys with In or more Al, other substrates and the gaps are unchecked.", "properties": {"barrier for electrons": {"bar": "met", "least_change_taken_as_resolved": "0.2 eV"}}, "failed": {"barrier for holes": "an error in a change of 0.133 eV, against a bar of 0.06 and 0.125 for predicting no change"}}, "warnings": "An alloy is one small ordered cell, the interfaces are undoped, and the atoms don't vibrate. Whether a layer could be grown, or would relax its strain, separate or take another structure, is untested.", "definitions": "The barrier for electrons is the second layer's conduction edge less the first's, and that for holes is the first's valence edge less the second's. Of the four methods, the last is the result, and the only one that the check against measurements speaks of. The substrate only sets the lattice in the plane. Strain is positive under tension, against a lattice that in an alloy is interpolated linearly between calculated ones.", "barriers_from_the_first_layer_into_the_second_eV": {"r²SCAN": {"electrons": 0.413, "holes": -0.225}, "HSE06": {"electrons": 0.382, "holes": -0.224}, "dielectric-dependent hybrid": {"electrons": 0.44, "holes": -0.122}, "that hybrid with spin–orbit coupling": {"electrons": 0.44, "holes": -0.122}}, "calculated_alignment": "staggered (type II)", "layers": [{"material": "β-In₀.₂₅Ga₁.₇₅O₃", "is_an_ordered_model_of_an_alloy": true, "strains_along_the_cell_vectors_in_the_plane_percent": [-0.8, -0.9], "principal_strains_in_the_plane_percent": [-0.94, -0.79], "strain_along_the_growth_percent": 0.59, "mean_bonds_A": {"In–O": 2.134, "Ga–O": 2.005, "Ga–O in tetrahedra": 1.843}, "electronic_permittivity_r2scan": 3.8, "share_of_exact_exchange": 0.263, "orbitals_of_the_edges_r2scan": {"valence": {"O 2p": 0.984, "Ga 3d": 0.011}, "conduction": {"O 2s": 0.311, "O 2p": 0.016, "In 5s": 0.105, "Ga 4s": 0.559, "Ga 4p": 0.008}}, "gap_eV": {"r²SCAN": 2.838, "HSE06": 3.97, "dielectric-dependent hybrid": 4.816, "that hybrid with spin–orbit coupling": 4.817}, "structure_before_relaxing_A": {"symbols": ["O", "O", "O", "O", "O", "O", "O", "O", "O", "O", "O", "O", "In", "Ga", "Ga", "Ga", "Ga", "Ga", "Ga", "Ga"], "cell": [[5.814, 0.0, 0.0], [-2.852713, 11.989287, 0.0], [0.0, 0.0, 3.102102]], "positions": [[0.168842, 1.978232, 0.0], [2.779763, 2.074147, 0.0], [0.079252, 5.946686, 0.0], [2.882035, 6.042601, 0.0], [0.181524, 9.91514, 0.0], [2.792444, 10.011055, 0.0], [4.308391, 0.047957, 1.551051], [1.607881, 3.920497, 1.551051], [4.218801, 4.016411, 1.551051], [-1.257514, 7.972876, 1.551051], [1.353406, 8.06879, 1.551051], [-1.347104, 11.94133, 1.551051], [3.018482, 4.076358, 0.0], [-0.057195, 7.912929, 0.0], [1.369162, 1.918286, 1.551051], [1.592125, 10.071001, 1.551051], [4.365386, 1.079036, 0.0], [-1.404099, 10.910251, 0.0], [0.022258, 4.915608, 1.551051], [2.939029, 7.073679, 1.551051]]}, "structure_after_relaxing_A": {"symbols": ["O", "O", "O", "O", "O", "O", "O", "O", "O", "O", "O", "O", "In", "Ga", "Ga", "Ga", "Ga", "Ga", "Ga", "Ga"], "cell": [[5.814, 0.0, 0.0], [-2.852713, 11.989287, 0.0], [0.0, 0.0, 3.104308]], "positions": [[0.130023, 1.852454, -0.0], [2.71583, 1.933861, -0.0], [0.127562, 6.011443, 0.0], [2.931047, 6.223652, 0.0], [0.182351, 9.928768, 0.0], [2.78259, 10.000346, -0.0], [4.297406, 0.005083, 1.552154], [1.50811, 3.853039, 1.552154], [4.381562, 3.999439, 1.552154], [-1.204816, 8.020213, 1.552154], [1.355984, 8.125062, 1.552154], [-1.391663, 11.875355, 1.552154], [3.007068, 4.099261, -0.0], [-0.025692, 7.95339, 0.0], [1.299606, 1.81392, 1.552154], [1.582458, 10.090151, 1.552154], [4.321331, 0.997434, -0.0], [-1.420473, 10.883999, -0.0], [0.060287, 5.010177, 1.552154], [2.972296, 7.215825, 1.552154]]}}, {"material": "β-Al₀.₅In₀.₂₅Ga₁.₂₅O₃", "is_an_ordered_model_of_an_alloy": true, "strains_along_the_cell_vectors_in_the_plane_percent": [0.0, 0.0], "principal_strains_in_the_plane_percent": [0.0, 0.0], "strain_along_the_growth_percent": -0.26, "mean_bonds_A": {"In–O": 2.133, "Ga–O": 1.997, "Al–O": 1.956, "Ga–O in tetrahedra": 1.845}, "electronic_permittivity_r2scan": 3.59, "share_of_exact_exchange": 0.278, "orbitals_of_the_edges_r2scan": {"valence": {"O 2p": 0.983, "Ga 3d": 0.01}, "conduction": {"O 2s": 0.294, "O 2p": 0.065, "In 5s": 0.135, "Ga 4s": 0.416, "Ga 4p": 0.007, "Al 3s": 0.076}}, "gap_eV": {"r²SCAN": 3.026, "HSE06": 4.128, "dielectric-dependent hybrid": 5.133, "that hybrid with spin–orbit coupling": 5.135}, "structure_before_relaxing_A": {"symbols": ["O", "O", "O", "O", "O", "O", "O", "O", "O", "O", "O", "O", "In", "Ga", "Al", "Al", "Ga", "Ga", "Ga", "Ga"], "cell": [[5.814, 0.0, 0.0], [-2.852713, 11.989287, 0.0], [0.0, 0.0, 3.054]], "positions": [[0.168842, 1.978232, 0.0], [2.779763, 2.074147, 0.0], [0.079252, 5.946686, 0.0], [2.882035, 6.042601, 0.0], [0.181524, 9.91514, 0.0], [2.792444, 10.011055, 0.0], [4.308391, 0.047957, 1.527], [1.607881, 3.920497, 1.527], [4.218801, 4.016411, 1.527], [-1.257514, 7.972876, 1.527], [1.353406, 8.06879, 1.527], [-1.347104, 11.94133, 1.527], [3.018482, 4.076358, 0.0], [-0.057195, 7.912929, 0.0], [1.369162, 1.918286, 1.527], [1.592125, 10.071001, 1.527], [4.365386, 1.079036, 0.0], [-1.404099, 10.910251, 0.0], [0.022258, 4.915608, 1.527], [2.939029, 7.073679, 1.527]]}, "structure_after_relaxing_A": {"symbols": ["O", "O", "O", "O", "O", "O", "O", "O", "O", "O", "O", "O", "In", "Ga", "Al", "Al", "Ga", "Ga", "Ga", "Ga"], "cell": [[5.814, 0.0, 0.0], [-2.852713, 11.989287, 0.0], [0.0, 0.0, 3.045912]], "positions": [[0.172324, 1.80546, 0.0], [2.689821, 1.903911, 0.0], [0.147799, 6.020946, 0.0], [2.925461, 6.211402, 0.0], [0.210551, 9.965958, 0.0], [2.737432, 10.048423, 0.0], [4.296041, -0.041287, 1.522956], [1.470456, 3.772472, 1.522956], [4.379164, 3.9762, 1.522956], [-1.200866, 8.04563, 1.522956], [1.384068, 8.200569, 1.522956], [-1.391651, 11.920697, 1.522956], [2.981441, 4.074478, 0.0], [-0.000497, 7.982445, 0.0], [1.304822, 1.783593, 1.522956], [1.573304, 10.115586, 1.522956], [4.331467, 0.992159, 0.0], [-1.431858, 10.891404, 0.0], [0.059233, 4.983225, 1.522956], [2.974358, 7.239599, 1.522956]]}}], "superlattice": {"thicknesses_A": {"β-Al₀.₅In₀.₂₅Ga₁.₂₅O₃": 10.7, "β-In₀.₂₅Ga₁.₇₅O₃": 10.9}, "atoms_held": [2, 5, 9, 12, 16, 19, 22, 25, 29, 32, 36, 39, 44, 47, 50, 53, 58, 61, 64, 67, 71, 74, 78, 81, 85, 88, 93, 96, 100, 103, 107, 110, 113, 116, 121, 124, 127, 130, 135, 138], "structure_before_relaxing_A": {"symbols": ["O", "O", "O", "O", "O", "O", "O", "O", "O", "O", "O", "O", "O", "O", "O", "O", "O", "O", "O", "O", "O", "O", "O", "O", "O", "O", "O", "O", "O", "O", "O", "O", "O", "O", "O", "O", "O", "O", "O", "O", "O", "O", "In", "In", "In", "In", "Ga", "Ga", "Ga", "Al", "Al", "Al", "Al", "Al", "Al", "Al", "Ga", "Ga", "Ga", "Ga", "Ga", "Ga", "Ga", "Ga", "Ga", "Ga", "Ga", "Ga", "Ga", "Ga", "O", "O", "O", "O", "O", "O", "O", "O", "O", "O", "O", "O", "O", "O", "O", "O", "O", "O", "O", "O", "O", "O", "O", "O", "O", "O", "O", "O", "O", "O", "O", "O", "O", "O", "O", "O", "O", "O", "O", "O", "O", "O", "In", "In", "In", "Ga", "Ga", "Ga", "Ga", "Ga", "Ga", "Ga", "Ga", "Ga", "Ga", "Ga", "Ga", "Ga", "Ga", "Ga", "Ga", "Ga", "Ga", "Ga", "Ga", "Ga", "Ga", "Ga", "Ga", "Ga"], "cell": [[5.814, 0.0, 0.0], [-2.852713, 11.989287, 0.0], [0.0, 0.0, 21.52577]], "positions": [[0.172324, 1.80546, 0.0], [0.172324, 1.80546, 3.045912], [0.172324, 1.80546, 6.091824], [0.172324, 1.80546, 9.137736], [2.689821, 1.903911, 3.045912], [2.689821, 1.903911, 6.091824], [2.689821, 1.903911, 9.137736], [0.147799, 6.020946, 0.0], [0.147799, 6.020946, 3.045912], [0.147799, 6.020946, 6.091824], [0.147799, 6.020946, 9.137736], [2.925461, 6.211402, 3.045912], [2.925461, 6.211402, 6.091824], [2.925461, 6.211402, 9.137736], [0.210551, 9.965958, 0.0], [0.210551, 9.965958, 3.045912], [0.210551, 9.965958, 6.091824], [0.210551, 9.965958, 9.137736], [2.737432, 10.048423, 3.045912], [2.737432, 10.048423, 6.091824], [2.737432, 10.048423, 9.137736], [1.443328, 11.948, 1.522956], [1.443328, 11.948, 4.568868], [1.443328, 11.948, 7.61478], [1.470456, 3.772472, 1.522956], [1.470456, 3.772472, 4.568868], [1.470456, 3.772472, 7.61478], [1.470456, 3.772472, 10.660692], [4.379164, 3.9762, 1.522956], [4.379164, 3.9762, 4.568868], [4.379164, 3.9762, 7.61478], [-1.200866, 8.04563, 1.522956], [-1.200866, 8.04563, 4.568868], [-1.200866, 8.04563, 7.61478], [-1.200866, 8.04563, 10.660692], [1.384068, 8.200569, 1.522956], [1.384068, 8.200569, 4.568868], [1.384068, 8.200569, 7.61478], [-1.391651, 11.920697, 1.522956], [-1.391651, 11.920697, 4.568868], [-1.391651, 11.920697, 7.61478], [-1.391651, 11.920697, 10.660692], [2.981441, 4.074478, 0.0], [2.981441, 4.074478, 3.045912], [2.981441, 4.074478, 6.091824], [2.981441, 4.074478, 9.137736], [-0.000497, 7.982445, 3.045912], [-0.000497, 7.982445, 6.091824], [-0.000497, 7.982445, 9.137736], [1.304822, 1.783593, 1.522956], [1.304822, 1.783593, 4.568868], [1.304822, 1.783593, 7.61478], [1.573304, 10.115586, 1.522956], [1.573304, 10.115586, 4.568868], [1.573304, 10.115586, 7.61478], [1.573304, 10.115586, 10.660692], [4.331467, 0.992159, 0.0], [4.331467, 0.992159, 3.045912], [4.331467, 0.992159, 6.091824], [4.331467, 0.992159, 9.137736], [-1.431858, 10.891404, 3.045912], [-1.431858, 10.891404, 6.091824], [-1.431858, 10.891404, 9.137736], [0.059233, 4.983225, 1.522956], [0.059233, 4.983225, 4.568868], [0.059233, 4.983225, 7.61478], [2.974358, 7.239599, 1.522956], [2.974358, 7.239599, 4.568868], [2.974358, 7.239599, 7.61478], [2.974358, 7.239599, 10.660692], [0.130023, 1.852454, 12.212846], [0.130023, 1.852454, 15.317154], [0.130023, 1.852454, 18.421462], [2.71583, 1.933861, 12.212846], [2.71583, 1.933861, 15.317154], [2.71583, 1.933861, 18.421462], [2.71583, 1.933861, 0.0], [0.127562, 6.011443, 12.212846], [0.127562, 6.011443, 15.317154], [0.127562, 6.011443, 18.421462], [2.931047, 6.223652, 12.212846], [2.931047, 6.223652, 15.317154], [2.931047, 6.223652, 18.421462], [2.931047, 6.223652, 0.0], [0.182351, 9.928768, 12.212846], [0.182351, 9.928768, 15.317154], [0.182351, 9.928768, 18.421462], [2.78259, 10.000346, 12.212846], [2.78259, 10.000346, 15.317154], [2.78259, 10.000346, 18.421462], [2.78259, 10.000346, 0.0], [4.297406, 0.005083, 10.660692], [4.297406, 0.005083, 13.765], [4.297406, 0.005083, 16.869308], [4.297406, 0.005083, 19.973616], [1.50811, 3.853039, 13.765], [1.50811, 3.853039, 16.869308], [1.50811, 3.853039, 19.973616], [4.381562, 3.999439, 10.660692], [4.381562, 3.999439, 13.765], [4.381562, 3.999439, 16.869308], [4.381562, 3.999439, 19.973616], [-1.204816, 8.020213, 13.765], [-1.204816, 8.020213, 16.869308], [-1.204816, 8.020213, 19.973616], [1.355984, 8.125062, 10.660692], [1.355984, 8.125062, 13.765], [1.355984, 8.125062, 16.869308], [1.355984, 8.125062, 19.973616], [-1.391663, 11.875355, 13.765], [-1.391663, 11.875355, 16.869308], [-1.391663, 11.875355, 19.973616], [3.007068, 4.099261, 12.212846], [3.007068, 4.099261, 15.317154], [3.007068, 4.099261, 18.421462], [-0.025692, 7.95339, 12.212846], [-0.025692, 7.95339, 15.317154], [-0.025692, 7.95339, 18.421462], [-0.025692, 7.95339, 0.0], [1.299606, 1.81392, 10.660692], [1.299606, 1.81392, 13.765], [1.299606, 1.81392, 16.869308], [1.299606, 1.81392, 19.973616], [1.582458, 10.090151, 13.765], [1.582458, 10.090151, 16.869308], [1.582458, 10.090151, 19.973616], [4.321331, 0.997434, 12.212846], [4.321331, 0.997434, 15.317154], [4.321331, 0.997434, 18.421462], [-1.420473, 10.883999, 12.212846], [-1.420473, 10.883999, 15.317154], [-1.420473, 10.883999, 18.421462], [-1.420473, 10.883999, 0.0], [0.060287, 5.010177, 10.660692], [0.060287, 5.010177, 13.765], [0.060287, 5.010177, 16.869308], [0.060287, 5.010177, 19.973616], [2.972296, 7.215825, 13.765], [2.972296, 7.215825, 16.869308], [2.972296, 7.215825, 19.973616]]}, "structure_after_relaxing_A": {"symbols": ["O", "O", "O", "O", "O", "O", "O", "O", "O", "O", "O", "O", "O", "O", "O", "O", "O", "O", "O", "O", "O", "O", "O", "O", "O", "O", "O", "O", "O", "O", "O", "O", "O", "O", "O", "O", "O", "O", "O", "O", "O", "O", "In", "In", "In", "In", "Ga", "Ga", "Ga", "Al", "Al", "Al", "Al", "Al", "Al", "Al", "Ga", "Ga", "Ga", "Ga", "Ga", "Ga", "Ga", "Ga", "Ga", "Ga", "Ga", "Ga", "Ga", "Ga", "O", "O", "O", "O", "O", "O", "O", "O", "O", "O", "O", "O", "O", "O", "O", "O", "O", "O", "O", "O", "O", "O", "O", "O", "O", "O", "O", "O", "O", "O", "O", "O", "O", "O", "O", "O", "O", "O", "O", "O", "O", "O", "In", "In", "In", "Ga", "Ga", "Ga", "Ga", "Ga", "Ga", "Ga", "Ga", "Ga", "Ga", "Ga", "Ga", "Ga", "Ga", "Ga", "Ga", "Ga", "Ga", "Ga", "Ga", "Ga", "Ga", "Ga", "Ga", "Ga"], "cell": [[5.814, 0.0, 0.0], [-2.852713, 11.989287, 0.0], [0.0, 0.0, 21.52577]], "positions": [[0.151596, 1.82536, 0.051814], [0.172201, 1.809464, 3.052257], [0.172324, 1.80546, 6.091824], [0.138143, 1.821649, 9.081298], [2.691062, 1.907007, 3.049691], [2.689821, 1.903911, 6.091824], [2.701901, 1.915735, 9.088807], [0.13797, 6.016816, -0.020156], [0.148112, 6.015173, 3.041922], [0.147799, 6.020946, 6.091824], [0.142437, 6.024226, 9.146694], [2.926082, 6.215941, 3.041779], [2.925461, 6.211402, 6.091824], [2.925694, 6.220944, 9.152901], [0.197043, 9.94788, 0.039212], [0.209328, 9.961857, 3.047975], [0.210551, 9.965958, 6.091824], [0.207419, 9.957651, 9.142126], [2.738012, 10.045896, 3.054422], [2.737432, 10.048423, 6.091824], [2.727096, 10.041871, 9.134211], [1.441667, 11.938942, 1.526897], [1.443328, 11.948, 4.568868], [1.436381, 11.935344, 7.608034], [1.479296, 3.784023, 1.51679], [1.470456, 3.772472, 4.568868], [1.476576, 3.781481, 7.61851], [1.495464, 3.842505, 10.683491], [4.377125, 3.988995, 1.514474], [4.379164, 3.9762, 4.568868], [4.377766, 3.993672, 7.615891], [-1.199193, 8.029948, 1.516758], [-1.200866, 8.04563, 4.568868], [-1.201747, 8.047347, 7.619708], [-1.201351, 8.031595, 10.681357], [1.38025, 8.188035, 1.525622], [1.384068, 8.200569, 4.568868], [1.382221, 8.195888, 7.614674], [-1.388546, 11.926806, 1.526167], [-1.391651, 11.920697, 4.568868], [-1.394057, 11.91556, 7.619255], [-1.390744, 11.878458, 10.673347], [2.993947, 4.085148, -0.021146], [2.983888, 4.083659, 3.042295], [2.981441, 4.074478, 6.091824], [2.993974, 4.086557, 9.14861], [-0.0017, 7.971628, 3.042795], [-0.000497, 7.982445, 6.091824], [-0.005622, 7.974604, 9.148927], [1.319379, 1.794346, 1.544377], [1.304822, 1.783593, 4.568868], [1.314374, 1.786369, 7.597754], [1.564424, 10.102103, 1.544863], [1.573304, 10.115586, 4.568868], [1.570889, 10.105295, 7.607781], [1.560808, 10.099995, 10.652501], [4.325703, 0.994084, 0.013591], [4.333239, 0.992497, 3.046462], [4.331467, 0.992159, 6.091824], [4.317679, 0.974013, 9.130178], [-1.432289, 10.889452, 3.046484], [-1.431858, 10.891404, 6.091824], [-1.438996, 10.871901, 9.133739], [0.063058, 4.985638, 1.510655], [0.059233, 4.983225, 4.568868], [0.064796, 4.987482, 7.619875], [2.972343, 7.235629, 1.509856], [2.974358, 7.239599, 4.568868], [2.974717, 7.235912, 7.620476], [2.96874, 7.237387, 10.687696], [0.116092, 1.842305, 12.211939], [0.130023, 1.852454, 15.317154], [0.130238, 1.848272, 18.426895], [2.711753, 1.925797, 12.216808], [2.71583, 1.933861, 15.317154], [2.712607, 1.929818, 18.424873], [2.703065, 1.91783, 0.045463], [0.132349, 6.025772, 12.226195], [0.127562, 6.011443, 15.317154], [0.12762, 6.017559, 18.41776], [2.928876, 6.222724, 12.223674], [2.931047, 6.223652, 15.317154], [2.930741, 6.218873, 18.417579], [2.928342, 6.216724, -0.022506], [0.195761, 9.944471, 12.16743], [0.182351, 9.928768, 15.317154], [0.18594, 9.933005, 18.422878], [2.748234, 10.022573, 12.153842], [2.78259, 10.000346, 15.317154], [2.782557, 10.002621, 18.428499], [2.760336, 10.026914, 0.055008], [4.295423, -0.042596, 10.671749], [4.292238, 0.000321, 13.769912], [4.297406, 0.005083, 16.869308], [4.299655, 0.014412, 19.976598], [1.504729, 3.848881, 13.769766], [1.50811, 3.853039, 16.869308], [1.498342, 3.840164, 19.966667], [4.385106, 3.98826, 10.683708], [4.383831, 4.001749, 13.77067], [4.381562, 3.999439, 16.869308], [4.383753, 3.986529, 19.965263], [-1.207383, 8.039947, 13.765389], [-1.204816, 8.020213, 16.869308], [-1.205739, 8.036574, 19.967558], [1.376754, 8.189996, 10.671887], [1.359549, 8.134933, 13.761241], [1.355984, 8.125062, 16.869308], [1.362162, 8.139329, 19.97555], [-1.400742, 11.861869, 13.759277], [-1.391663, 11.875355, 16.869308], [-1.394354, 11.867239, 19.975605], [3.003626, 4.089848, 12.226206], [3.007068, 4.099261, 15.317154], [3.003873, 4.089773, 18.418127], [-0.016354, 7.971795, 12.220091], [-0.025692, 7.95339, 15.317154], [-0.023562, 7.963921, 18.418055], [-0.012084, 7.969401, -0.017327], [1.278356, 1.802244, 10.654397], [1.295187, 1.803343, 13.758366], [1.299606, 1.81392, 16.869308], [1.282946, 1.801469, 19.993734], [1.591647, 10.094867, 13.749427], [1.582458, 10.090151, 16.869308], [1.596251, 10.104521, 19.994464], [4.31044, 0.974434, 12.206324], [4.321331, 0.997434, 15.317154], [4.318761, 0.997581, 18.421031], [-1.431994, 10.868171, 12.205904], [-1.420473, 10.883999, 15.317154], [-1.41839, 10.883655, 18.420742], [-1.424778, 10.888011, 0.010451], [0.055258, 5.011671, 10.686467], [0.062542, 5.009899, 13.768085], [0.060287, 5.010177, 16.869308], [0.056286, 5.008223, 19.961868], [2.975868, 7.218631, 13.770082], [2.972296, 7.215825, 16.869308], [2.975636, 7.218967, 19.960897]]}}, "run_times": ["r²SCAN relaxation of a strained layer in the DFT code, 2 runs (20 atoms): 33 to 45 s each on 16 vCPUs (AMD EPYC, Intel Xeon).", "r²SCAN bands and permittivity of a strained layer in the DFT code, 2 runs (20 atoms): 97 to 126 s each on 16 vCPUs (AMD EPYC).", "r²SCAN, HSE06, dielectric-dependent hybrid and spin–orbit levels of a strained layer in the DFT code, 2 runs (20 atoms): 83 to 173 s each on 16 vCPUs (AMD EPYC, Intel Xeon).", "r²SCAN relaxation of the superlattice (140 atoms): 125 s on 16 vCPUs (AMD EPYC)."]}